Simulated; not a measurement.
{"formula": "Ca2Ni3ZnP4", "space_group": "P-4m2", "property": "optical response and colour of a metal", "method": {"name": "r²SCAN", "program": "dft", "known_error": "In our tests on 21 metals, its reflectance near 633 nm missed the measured one by 4 percentage points in the median, but by 19 to 28 in copper, TiN and AuAl₂, and in an earlier test by 38 in VN."}, "notes": ["The spectrum is that of independent particles, without local fields or spin–orbit coupling. The free electrons' damping isn't calculated, but taken as 0.1 eV. The transitions between bands are smeared by 0.1 eV, and their lifetimes, which would smooth peaks and dips, are left out.", "A reflectance is a flat surface's at normal incidence, and the colour is that of its mirror reflection in daylight. They and ε are means over polarisations. The film is free-standing and has that mean ε, and the sunlight is AM1.5G. The sphere is far smaller than the wavelength, and a value for a range is a mean over photon energy. The dip is the lowest clear local minimum from 390 to 750 nm, and its place is only rough.", "The lowest plasmon is taken as the first energy at which ε₁ rises through zero with an ε₂ under 2, or under 5 if that zero is sharp. The strongest peak of energy loss can lie far higher. Over 8 eV ε₁ often grazes zero, so the plasmon can be many eV wide, and another zero could have counted. Its energy hasn't been tested against measurement."], "values": {"unscreened_plasma_energy_of_free_electrons_eV": 3.83, "least_unscreened_plasma_energy_over_polarisations_eV": 2.57, "polarisation_of_plasmon_and_onset": "across c", "lowest_plasmon_eV": 17.77, "interband_onset_eV": null, "reflectance_percent": {"450 nm": 33, "550 nm": 33, "633 nm": 42, "650 nm": 44}, "permittivity_at_633_nm": {"ε1": -1.1, "ε2": 8.6}, "dip_in_reflectance": {"wavelength_nm": 500, "reflectance_percent": 29}, "interband_ε2": {"0.5 eV": 65, "0.75 eV": 37, "1 eV": 28, "1.25 eV": 16, "1.5 eV": 10, "2 eV": 7.8, "3 eV": 10, "5 eV": 9.3}, "plasmonic_quality_−ε1/ε2_at_633_nm": 0.13, "colour_CIELAB": {"L*": 65, "a*": 9, "b*": 1, "C*": 9}, "sunlight_absorbed_by_an_opaque_piece_percent": 48, "daylight_through_a_10_nm_film_percent": 50, "width_of_hyperbolic_range_eV": 0.0, "absorption_of_a_small_sphere_in_water_um2_per_um3": {"400 to 700 nm": 19, "700 to 1350 nm": 9.4}, "mean_interband_ε2_from_800_to_2500_nm": 28}, "structure": {"cell": {"a": 3.978, "c": 9.456}, "sites": [["Ca", "2g", 0, 0.5, 0.2604], ["Ni", "1a", 0, 0, 0], ["Ni", "2g", 0, 0.5, 0.6137], ["Zn", "1b", 0.5, 0.5, 0], ["P", "1c", 0.5, 0.5, 0.5], ["P", "1d", 0, 0, 0.5], ["P", "2g", 0, 0.5, 0.8557]], "relaxed_in": "r²SCAN", "starting_structure": "a calculated one from the Alexandria database"}, "ground_state": {"method": "r²SCAN", "program": "dft", "energy_above_hull_meV_per_atom": 84, "magnetic_order": "none"}, "notes_on_the_results": {"notes": ["The free electrons' plasma energy is 3.83 eV (4.3 across c and 2.6 along c). The plasmon is given for light polarised across c, where the crystal conducts best. That polarisation's ε₁ first rises through zero at 2.14 eV, but with an ε₂ of 7.8 that is too damped to count as a plasmon. The lowest zero that is sharp, or has little loss, is the plasmon at 17.77 eV.", "Up to 8 eV, the mean ε₂ of the transitions between bands has a local peak of 11 at 3.3 eV. For light polarised across c, the ε₂ of the transitions between bands is already over 1 at 0.3 eV, the lowest energy that is looked at, so no onset is given. A clear window, in which it stays under 1 just above the plasmon, is looked for only where the plasmon lies under 5 eV.", "At 633 nm, by axis, ε is −2.2 + 9.3i across c and 1.1 + 7.1i along c. Depending on the polarisation, it reflects 47% across c and 34% along c, a contrast of 13 points.", "Between 0.5 and 5 eV, a small sphere of it in water absorbs with its most prominent peak at 2.04 eV, where its cross-section for each volume is 23 μm² per μm³ and ε is −1.3 + 8.1i for the polarisation that absorbs most. By 5 eV that cross-section has risen further, to 43. The sphere's plasmon needs ε₁ near −3.5 and a small ε₂.", "From 6.03 eV to 6.86 eV, ε₁ is negative for one polarisation and positive for another, and that is the widest of several such stretches. But to count as hyperbolic it has to be larger in size than ε₂ in both, and no such range is 0.05 eV wide. Within that stretch it comes nearest at 6.54 eV, where ε is −1.2 + 8.3i across c and 1.1 + 7.8i along c."]}, "run_times": {"this_property": ["r²SCAN single point with independent-particle optics (10 atoms, 384 k-points, 192-point k-mesh for the optics, 125 bands, k·p interpolation between the k-points): 52 s on 4 vCPUs (AMD EPYC)."]}}